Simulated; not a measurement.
{"formula": "Rb2RuBr2F4", "space_group": "P-1", "property": "orbital make-up of the electronic states", "method": {"name": "r²SCAN, with Löwdin's projections of the states", "program": "our DFT code", "known_error": "In our tests on 61 crystals, our DFT code and VASP agreed within 0.05 eV on a centre and 1 point on a share nine times in ten, but another choice of orbitals often changes a share by 10 to 60% of itself, and typically moves a centre by 0.1 eV, or by 0.3 for an early metal's d and 0.7 for a metal's p."}, "notes": ["Our DFT code projects the states on free atoms' orbitals, made orthogonal by Löwdin's method, and our own script averages over energy, so counts and shares are approximate.", "A shell's centre is the mean energy of the middle 80% of its filled states, over all its element's atoms, and its marks are the means around their 10% and 90% points. Its count includes its share of the bonds, so a formally empty shell has one too.", "What a shell has below the lowest energy that is counted, as in the 2s bands of N, O and F, is left out, so its count can be short.", "Energies are from the valence-band top, and states are counted down to −12 eV, or −17 for Rb 4p. A shell may have gaps between its marks, so its centre is a mean and needn't be a level. Weight in a distant band can pull a mark far out, and the centre too.", "The shares of the highest filled and the lowest empty state are means over any states that are degenerate with them. Those within 0.3 eV can differ, since a flatter band nearby can outweigh that state.", "The rest of the states lies in shells that aren't named, such as most elements' outer s, or in no orbital, as between the atoms. Most metals' empty p shells aren't projected on, so their neighbours' counts and shares take in part of that weight.", "These states are calculated without spin–orbit coupling, which would split Br 4p and Rb 4p.", "The remaining notes are on the crystal's structure and ground state.", "r²SCAN can choose the wrong magnetic order, or give one to a crystal that really has none."], "caution": "The crystal's structure or ground state is in some doubt; see the notes after the results.", "values": {"filled_shells": {"Rb 4p": {"electrons_per_atom": 6.0, "centre_eV": -9.88, "lower_mark_eV": -10.0, "upper_mark_eV": -9.8}, "Ru 4d": {"electrons_per_atom": 5.9, "centre_eV": -3.65, "lower_mark_eV": -6.7, "upper_mark_eV": -0.4}, "Br 4p": {"electrons_per_atom": 5.4, "centre_eV": -2.13, "lower_mark_eV": -4.3, "upper_mark_eV": -1.3}, "F 2p": {"electrons_per_atom": 5.6, "centre_eV": -4.63, "lower_mark_eV": -6.4, "upper_mark_eV": -2.8}}, "shares_within_0.3_eV_of_the_valence_band_top_percent": {"Ru 4d": 65, "Br 4p": 19, "F 2p": 13, "the rest": 2}, "shares_within_0.3_eV_of_the_conduction_band_bottom_percent": {"Ru 4d": 73, "F 2p": 13, "Br 4p": 12, "the rest": 2}, "shares_of_the_highest_filled_state_percent": {"Ru 4d": 63, "Br 4p": 23, "F 2p": 13, "the rest": 1}, "shares_of_the_lowest_empty_state_percent": {"Ru 4d": 73, "F 2p": 13, "Br 4p": 11, "the rest": 2}}, "structure": {"cell": {"a": 6.18, "b": 6.695, "c": 6.753, "alpha": 115.5, "beta": 95.33, "gamma": 116.01}, "sites": [["Rb", "2i", 0.2644, 0.5495, 0.8103], ["Ru", "1a", 0, 0, 0], ["Br", "2i", 0.2717, 0.0512, 0.3365], ["F", "2i", 0.1979, 0.3781, 0.1328], ["F", "2i", 0.2348, 0.9765, 0.8424]], "relaxed_in": "r²SCAN", "starting_structure": "a calculated one from the Alexandria database"}, "ground_state": {"method": "r²SCAN", "program": "our DFT code", "energy_above_hull_meV_per_atom": 29, "magnetic_order": "antiferromagnetic"}, "notes_on_the_results": {"notes": ["The highest energy at which Rb 4p holds most of the states is −9.77 eV, and the next band begins 2.65 eV above that.", "The remaining notes are on the crystal's structure and ground state.", "The crystal's relaxation began in space group I4/mmm with 9 atoms in the primitive cell, and didn't keep that symmetry.", "Without a U, the gap in r²SCAN of a compound with moments on an open d shell can be several times too narrow.", "The ground state leaves out spin–orbit coupling, which is strong on Ru, and can change or remove the moments, and with them the order and any gap."]}, "run_times": {"this_property": ["Our DFT code, r²SCAN single point with density of states (36 atoms, 45 k-points, 270-point k-mesh for the density of states, spin-polarised): 5.8 min on 16 vCPUs (Intel Xeon)."]}}